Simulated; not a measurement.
{"material": "amorphous Al₅₅Si₂₆P₁₉ oxide", "nominal_atomic_percent": {"Al": 19.5, "O": 64.54, "P": 6.74, "Si": 9.22}, "how_its_cells_were_made": "The learned potential PET-MAD-S 1.6 cooled 6 melts of about 99 atoms (starting temperature 3300 to 4300 K) at 74 to 94 K/ps, with its pressure corrected to DFT's, to 45% of their starting temperature, and then to 300 K in a few ps. VASP, in r²SCAN+rVV10 without spin, then relaxed each glass's atoms and volume at 0 K. Springs kept the hot anions from pairing. So fast a quench leaves more disorder than a real glass has, and the composition may really crystallise or unmix.", "cell": "Number 3 of 6. One cell's values scatter about the glass's.", "atoms_in_the_cell": {"Al": 20, "O": 63, "P": 6, "Si": 9}, "structure": {"method": "A learned potential's quench, last relaxed in r²SCAN+rVV10 by our DFT code.", "cubic_cell_side_angstrom": 10.877, "positions_angstrom": {"Al": [[0.38, 6.08, 3.52], [4.36, 2.3, 2.97], [8.26, 5.26, 4.17], [2.47, 0.0, 5.64], [7.14, 2.31, 3.96], [8.49, 9.9, 4.89], [9.62, 9.72, 7.89], [2.4, 6.82, 8.9], [8.83, 1.44, 6.61], [7.85, 0.72, 0.98], [0.05, 2.25, 8.51], [8.27, 7.59, 9.27], [9.03, 6.06, 1.19], [6.12, 4.85, 2.55], [9.28, 9.16, 0.38], [3.72, 10.27, 9.64], [5.84, 2.35, 0.5], [2.92, 8.98, 3.99], [5.78, 9.77, 1.14], [9.73, 1.17, 3.01]], "O": [[0.34, 9.12, 7.28], [10.55, 2.09, 6.58], [4.05, 7.16, 9.5], [10.11, 2.31, 4.25], [7.82, 4.08, 8.97], [1.65, 2.95, 7.81], [3.3, 1.41, 2.01], [3.98, 10.42, 4.83], [7.58, 2.15, 10.69], [7.7, 5.74, 2.38], [6.29, 1.97, 8.32], [2.86, 4.72, 6.28], [3.74, 7.5, 3.89], [9.02, 9.24, 9.46], [10.77, 6.35, 1.76], [2.66, 5.04, 8.74], [2.21, 9.48, 9.21], [0.03, 0.27, 8.52], [0.96, 7.32, 4.56], [4.1, 3.24, 7.69], [9.92, 5.12, 3.9], [10.44, 6.89, 6.45], [8.98, 10.59, 6.5], [9.49, 10.52, 3.66], [8.93, 8.2, 4.93], [0.06, 8.74, 0.87], [5.6, 1.34, 3.84], [3.83, 10.15, 0.53], [5.14, 9.37, 9.13], [7.76, 2.04, 5.5], [1.44, 0.26, 0.5], [1.07, 3.63, 5.08], [6.54, 7.29, 9.13], [5.3, 9.71, 2.8], [8.5, 8.1, 7.37], [1.92, 9.23, 5.44], [1.41, 1.2, 4.9], [2.27, 9.92, 2.71], [8.11, 6.06, 5.77], [5.59, 3.22, 1.99], [3.94, 1.02, 9.21], [6.76, 10.13, 4.94], [4.6, 5.63, 2.34], [7.71, 9.84, 1.04], [2.04, 7.23, 7.23], [5.57, 8.16, 0.38], [9.23, 4.73, 0.04], [9.71, 0.3, 0.5], [0.11, 1.79, 1.92], [8.1, 1.7, 2.51], [1.23, 6.89, 10.2], [0.24, 2.15, 10.31], [9.17, 6.14, 8.82], [10.3, 3.95, 8.72], [3.65, 3.25, 4.22], [8.64, 7.44, 0.21], [2.31, 0.27, 7.29], [8.87, 1.76, 8.36], [2.2, 5.33, 3.57], [6.0, 0.69, 0.91], [2.29, 7.13, 1.72], [4.99, 3.2, 10.18], [6.91, 4.09, 4.0]], "P": [[8.99, 7.27, 6.14], [5.32, 7.96, 9.75], [9.21, 4.74, 9.37], [2.74, 3.99, 7.69], [0.17, 1.14, 0.54], [0.38, 2.27, 5.2]], "Si": [[4.77, 2.31, 8.86], [7.61, 2.47, 9.08], [2.74, 10.85, 1.52], [1.32, 10.22, 8.12], [0.9, 7.37, 0.81], [3.31, 6.45, 2.79], [2.55, 4.22, 4.77], [5.48, 10.56, 4.13], [1.02, 7.86, 6.14]]}}, "density": {"method": "The volume that VASP's r²SCAN+rVV10 gave after the learned potential's quench.", "known_error": "It was 4% from the measured density (root mean square) in 45 oxide glasses and dense films.", "g_per_cm3": 2.56}, "thermal_conductivity": {"method": "Calculated by the harmonic theory of Allen and Feldman, in r²SCAN+rVV10 without spin, by our plane-wave PAW DFT code. That relaxed the cell's atoms again at its volume, to 0.003 eV/Å, and found its force constants by perturbation theory, at 500 eV and Γ. They were interpolated to 4×4×4 wavevectors, with the long-ranged forces of the Born charges. A mode's diffusivity sums its couplings to the others by the heat flux, and we gave that sum's delta function a Gaussian's standard deviation of 1.6 meV, which is four spacings of the lower half of the modes. The modes have Bose–Einstein statistics, and the structure is frozen at every temperature. Anharmonicity, the long free paths of sound waves, any electrons' heat and a film's interfaces are left out.", "known_error": "It usually reads low, and it failed its check on films. For about 55 bulk oxide glasses at room temperature, it gave a median 0.8 of the measured value, and 0.65 to 1.1 for eight in ten. About a quarter of those were measured as diffusivities, which we multiplied by our own heat capacities. For 19 oxide and nitride films the median was 0.8 too, but that range was 0.5 to 1.6, and it predicted the changes between one laboratory's films no better than assuming none. In–Zn and In–Ga–Zn oxides read 0.45 to 0.75, and no oxide of Hf or Zr could be checked. Other temperatures are nearly unchecked, and the cold values can be much lower still, as Si₃N₄'s was at 100 K.", "at_300_k_w_per_m_k": 0.951, "along_x_y_and_z_at_300_k_w_per_m_k": [1.05, 0.846, 0.952], "by_temperature_w_per_m_k": {"100 K": 0.428, "150 K": 0.625, "200 K": 0.769, "250 K": 0.873, "300 K": 0.951, "400 K": 1.05, "500 K": 1.12, "600 K": 1.16}}, "dielectric_response": {"method": "Perturbation theory in r²SCAN+rVV10 by our DFT code, on a shifted 2×2×2 mesh, with the ions' part from the harmonic modes at Γ. One soft mode can dominate that part in a cell.", "known_error": "These weren't themselves checked against measurements. In 356 oxide cells both constants were a median 2% above those of a method in VASP, whose static constant erred by about 25% against measured oxides. That one was 1.6 to 1.8 times too high for five of nine films with much La or Zr, and only 0.4 to 0.6 of the four highest measured constants, those of Nb₂O₅, SrTa₂O₆, LaLuO₃ and a bismuth borate.", "electronic_dielectric_constant": 2.38, "static_dielectric_constant": 6.27, "mean_born_charges_e": {"Al": 2.73, "O": -1.65, "P": 3.49, "Si": 3.18}}, "run_times": ["r²SCAN+rVV10 relaxation, perturbation theory with a field and Allen–Feldman sums in our DFT code (98 atoms): 323 s on 16 vCPUs (AMD EPYC)."]}